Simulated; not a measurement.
{"formula": "Ti2CrIr2AuAl2", "space_group": "P-4m2", "property": "plasma frequency and Fermi velocity", "method": {"name": "r²SCAN", "program": "The DFT code and BoltzTraP2 26.3.1", "known_error": "In our tests on 28 metals, its plasma frequencies missed the measured ones by 13% in the median and were mostly too high, most of all in the magnets Fe and FeSn, at 1.7 and 2.6 times the measured."}, "notes": ["BoltzTraP2 interpolated the bands from 168 irreducible k-points. The sums over the Fermi surface are at 300 K, without spin–orbit coupling. The plasma frequency is Drude's, unscreened. All electrons are taken to have one mean free path λ, which isn't calculated. Correlations that make electrons heavier are left out.", "These are the figures of the magnetic order that is given, and can change much with that order.", "The remaining notes are on the crystal's structure and ground state.", "r²SCAN puts the magnetic metals Cr, Fe and Co too low in energy beside many of their compounds, so one that has been made can seem unstable, most of all where that element is among its competing phases.", "r²SCAN can give a metal moments that are too large, or that the real one lacks, and can choose the wrong order."], "caution": "The crystal's structure or ground state is in some doubt; see the notes after the results.", "values": {"plasma_frequency_eV": 3.01, "rms_fermi_velocity_1e5_m_per_s": 3.3, "resistivity_times_mean_free_path_1e-16_ohm_m2": 21.1, "lowest_plasma_frequency_eV": 2.95, "highest_plasma_frequency_eV": 3.12, "resistivity_times_mean_free_path_along_best_axis_1e-16_ohm_m2": 18.5, "resistivity_times_mean_free_path_along_worst_axis_1e-16_ohm_m2": 22.7, "spin_polarisation_of_current_percent": 46}, "structure": {"cell": {"a": 4.326, "c": 6.212}, "sites": [["Ti", "2g", 0, 0.5, 0.2372], ["Cr", "1a", 0, 0, 0], ["Ir", "1b", 0.5, 0.5, 0], ["Ir", "1d", 0, 0, 0.5], ["Au", "1c", 0.5, 0.5, 0.5], ["Al", "2g", 0, 0.5, 0.7551]], "relaxed_in": "r²SCAN", "starting_structure": "a calculated one from the Open Quantum Materials Database"}, "ground_state": {"method": "r²SCAN", "program": "dft", "energy_above_hull_meV_per_atom": 74, "magnetic_order": "ferromagnetic", "kind_of_order_is_decided_in_this_method": false}, "notes_on_the_results": {"notes": ["The plasma frequency is 2.95 eV in the ab plane and 3.12 along c, with a root mean square of 3.01.", "The resistivity times λ is 22.7 × 10⁻¹⁶ Ω m² in the ab plane and 18.5 along c, with a harmonic mean of 21.1.", "The mean plasma frequency is 2.57 eV for the majority spin and 1.56 eV for the minority spin, which add in squares. In these sums the two spins have 0.14 and 0.32 states per eV and atom, with root-mean-square velocities of 5.20 and 2.05 × 10⁵ m/s. With one relaxation time, the current's spin polarisation is 46%, in favour of the majority spin.", "The remaining notes are on the crystal's structure and ground state.", "The magnetic order is undecided, since the lowest states are too close to rank with confidence."]}, "run_times": {"this_property": ["r²SCAN single point with band energies, 3 runs (8 atoms, 784 k-points, spin-polarised): from 13 s (bands at 75 k-points) to 28 s (bands at 320 k-points) on 16 vCPUs (AMD EPYC), summing to 61 s.", "BoltzTraP2, band interpolation and Boltzmann transport, 2 runs (8 atoms, 11 bands): 7 s (168 irreducible k-points) and 8 s (75 irreducible k-points) on 4 vCPUs (AMD EPYC).", "Together these used 17 vCPU-minutes."]}}